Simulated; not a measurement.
{"formula": "ScPdAl4", "space_group": "Cmcm", "property": "Bader charges", "method": {"name": "r²SCAN, with Bader's analysis of the density", "program": "our DFT code", "known_error": "In our tests on over 100 crystals, our DFT code's and VASP's mean charges of an element differed by 0.01 e in the median, and by about 0.3 e at most, in perchlorates, where our DFT code's match a calculation with all the electrons."}, "notes": ["Sites are numbered by element in the order of the structure's list, and are given only where an element's atoms differ by 0.05 e or more.", "A Bader charge is not an oxidation state: in a salt it's usually smaller, and in an alloy it also counts how the atoms share the space.", "Our own script averages the atoms' charges, and gives any maximum of the density on a bond between two like atoms of a non-metal or metalloid to those atoms.", "Electrons between the atoms, as in an electride, count as an atom's unless the density has a maximum there."], "values": {"mean_charges_e": {"Sc": 1.48, "Pd": -3.72, "Al": 0.56}, "charges_of_unlike_sites_e": {"Al1": -0.35, "Al2": 0.24, "Al3": 1.18}, "mean_basin_volumes_Å3": {"Sc": 12.4, "Pd": 32.0, "Al": 14.7}}, "structure": {"cell": {"a": 4.07, "b": 15.202, "c": 6.681}, "sites": [["Sc", "4c", 0, 0.3803, 0.25], ["Pd", "4c", 0, 0.7279, 0.25], ["Al", "4a", 0, 0, 0], ["Al", "4c", 0, 0.5675, 0.25], ["Al", "8f", 0, 0.1787, 0.0502]], "relaxed_in": "r²SCAN", "starting_structure": "a calculated one from the Alexandria database"}, "ground_state": {"method": "r²SCAN", "program": "our DFT code", "energy_above_hull_meV_per_atom": 80, "magnetic_order": "none"}, "run_times": {"this_property": ["Our DFT code, r²SCAN single point with Bader charges (12 atoms, 480 k-points): 7 s on 16 vCPUs (AMD EPYC)."]}}